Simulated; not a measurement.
{"formula": "La2Ni3IrSn4", "space_group": "P-4m2", "property": "Mössbauer parameters", "of": {"nucleus": "193Ir"}, "method": {"name": "r²SCAN", "program": "dft", "known_error": "These runs use the DFT code's usual PAW data, as the ground state did."}, "notes": ["The hyperfine field rests on the calculated magnetic order, leaves out its orbital and dipolar parts, which can be as large, and isn't given as a value. It has hardly been tested at this nucleus, and may be several times off.", "Spin–orbit coupling is left out, which can move the gradients at and beside Ir and Sn. In our tests it moved some heavy elements' by next to nothing, and Bi's in Bi₂Se₃ by over half.", "The gradients are those of the magnetic state, whose order, uneven filling of the orbitals or slight distortion can give a site a gradient or an asymmetry that the structure's symmetry forbids.", "The remaining notes are on the crystal's structure and ground state.", "r²SCAN can give a metal moments that are too large, or that the real one lacks, and can choose the wrong order."], "values": {"sites": {"Ir": {"isomer_shift_mm_per_s": -0.2, "quadrupole_splitting_mm_per_s": -1.53, "Vzz_1e21_V_per_m2": -9.95, "asymmetry": 0, "Vzz_axis": "along c", "contact_hyperfine_field_T": null}}}, "structure": {"cell": {"a": 4.46, "c": 10.409}, "sites": [["La", "2g", 0, 0.5, 0.2441], ["Ni", "1a", 0, 0, 0], ["Ni", "2g", 0, 0.5, 0.6236], ["Ir", "1b", 0.5, 0.5, 0], ["Sn", "1c", 0.5, 0.5, 0.5], ["Sn", "1d", 0, 0, 0.5], ["Sn", "2g", 0, 0.5, 0.866]], "relaxed_in": "r²SCAN", "starting_structure": "a calculated one from the Alexandria database"}, "ground_state": {"method": "r²SCAN", "program": "dft", "energy_above_hull_meV_per_atom": 19, "magnetic_order": "ferromagnetic"}, "notes_on_the_results": {"notes": ["The parameters are for atoms at rest. Velocities are for the γ ray of 73 keV. The splitting has the sign of eQVzz, for the ground level's tabulated quadrupole moment Q of +751 mb (Stone, IAEA, INDC(NDS)-0833, 2021).", "At Ir the calculation gives a contact hyperfine field of +44.7 T, counted as positive along the crystal's net spin moment.", "By Löwdin's projections in the DFT code, Ir's d orbitals hold 8.18 electrons, and dxy + dx²−y² − (dxz + dyz)/2 − dz² is −0.12, with z along the axis of Vzz. These counts move charge from anions to cations, so they compare only between sites with like neighbours, and to about 0.03 electron. A positive imbalance makes Vzz more positive, but uneven p orbitals, which aren't counted, often outweigh it.", "The isomer shift is against Ir metal, from the density at the nucleus by a straight line that is fitted to the measured shifts of 7 sites. So few sites make the known error itself unsure, and five of them are complex ions, which we calculated in salts of our own choice."]}, "run_times": {"this_property": ["r²SCAN single point with electric field gradients (10 atoms, 1,960 k-points, spin-polarised): 1.8 min on 16 vCPUs (Intel Xeon).", "r²SCAN single point with electric field gradients on a coarser k-mesh as a check (10 atoms, 968 k-points, spin-polarised): 7.2 min on 4 vCPUs (Intel Xeon).", "r²SCAN single point (10 atoms, 486 k-points, spin-polarised): 66 s on 16 vCPUs (AMD EPYC).", "Together these used 76 vCPU-minutes."]}}